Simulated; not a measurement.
{"formula": "Sc3PN", "space_group": "Cmcm", "property": "magnetic ground state among collinear orders", "method": {"name": "r²SCAN", "program": "dft", "known_error": "On metals with no moment on V to Ni or in an f shell in our tests, it told rightly whether a magnet has a net moment or is an antiferromagnet in 4 of 7, gave moments to 7 of 18 that have no magnetic order, and made weak magnets' moments several times too large. Its competing phases and elements may have used any of our builds. Put on one zero, their energies agreed within 0.13 meV per atom in nine of ten, but about one magnetic run in fifty ended in another state."}, "notes": ["The moments are spins alone, and a site's is that within a sphere whose radius is about 0.4 of its atom's shortest bond.", "A label such as Sc1 counts that element's sites, in the structure's order."], "values": {"magnetic_order": "antiferromagnetic", "kind_of_order_is_decided_in_this_method": true, "net_moment_μB_per_formula_unit": 0.0, "site_moments_μB": {"Sc1": [0.04, -0.04], "Sc2": [0.15, -0.15], "P": [0.02, -0.02]}}, "structure": {"cell": {"a": 3.459, "b": 10.921, "c": 8.33}, "sites": [["Sc", "4c", 0, 0.0625, 0.25], ["Sc", "8f", 0, 0.3706, 0.0525], ["P", "4c", 0, 0.7461, 0.25], ["N", "4a", 0, 0, 0]], "relaxed_in": "r²SCAN", "starting_structure": "a calculated one, made by putting other elements into a structure from the Materials Project or the Crystallography Open Database and relaxing it with the learned potential PET-OMat"}, "ground_state": {"method": "r²SCAN", "program": "dft", "energy_above_hull_meV_per_atom": 46}, "notes_on_the_results": {"notes": ["Spins are opposed in all of the Sc2–Sc2 pairs at 2.96 Å and in none at 3.27 Å. The pairs that N bridges at over 140° are Sc–N–Sc at 4.55 Å (180°), all opposed. Each spin is spread over several atoms or lies between them. The spin density's absolute value adds up to 1.06 μB per formula unit, and the moments within atomic spheres, without their signs, to 0.37. The state that counts as parallel spins has a net moment of 0.41 μB per formula unit. DFT often gives a metal weak moments that the real one lacks, so this one's may not be real.", "This is the lowest state found from 16 collinear starts. With the two compared states relaxed and with the full k-points, this state lies 6.4 meV per magnetic atom below parallel spins. Most of the moment lies outside the spheres of the atoms that count as magnetic, so these energies aren't couplings between those atoms' spins. On the structure relaxed from parallel spins, this order lies 4.9 meV per magnetic atom below them with the full k-points, and 4.7 below them with a finer mesh. The atoms that count as magnetic here are 2/3 of the Sc.", "Another opposed order of its spins, which wasn't relaxed, may lie as low, and would have somewhat different moments and bands."]}}